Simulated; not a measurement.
{"series": "A free film of zinc blende (F-43m) AlN with (110) faces, 10 layers of cations thick, in a 2×2 cell, at its crystal's own lattice, with n × (H2O taken up) on each face of the cell", "what_changes": "the number n", "about": "These values are gathered from the members' own records, and the series may have further members that aren't given here. A pair of members is compared in the methods that have both. The methods disagree on it if two put it in opposite orders, each by more than any stated margin, and it's otherwise too close to tell if one is within that margin. Signs are counted likewise. A percentage is null where the mean size is within the margin. Agreement between methods doesn't show that they're right.", "quantities": [{"quantity": "the mean surface energy of its two faces, against free H2O at 0 K, in J/m²", "methods_and_checks": ["Single points, in VASP unless another code is named, on r²SCAN+rVV10 structures that the learned potential PET-MAD searched, at 0 K with static nuclei. One-shot HSE06 is HSE06's energy and levels on r²SCAN+rVV10's orbitals, without self-consistency. r²SCAN+rVV10's adsorption energies of water, with no vibrations, against 10 heats measured on oxides' powders: 39% off on average (our mark is 25%), and 10 are too large in size; the changes between them are 59% off (mark 50%), and 26 of 33 go the right way. This missed our marks. r²SCAN+rVV10's adsorption energies of water and ammonia, with no vibrations, against 6 from thermal desorption off single faces of TiO2 and MgO: 24% off on average (our mark is 25%), and 5 are too large in size; the changes between them are 40% off (mark 50%), and 6 of 6 go the right way. This met our marks. r²SCAN+rVV10's surface energies with water, against 7 measured on powders: 62% off on average (our mark is 25%), and 0 are too large in size; the changes between them are 92% off (mark 50%), and 13 of 17 go the right way. This missed our marks. A search with twice the effort, from another seed, found a lower form, by over 0.02 J/m², in 3 of 34 films with an ending or moved ions that keep their phase. The largest gain was 0.09 J/m², or 8% of their mean surface energy. The records give the forms so found, but a film with no such start may have missed as much."], "members": [{"member": "n = 3", "r²SCAN+rVV10": -0.435, "r²SCAN": -0.535, "PBEsol": -0.408, "LDA": -0.579, "one-shot HSE06": -0.397}, {"member": "n = 5", "r²SCAN+rVV10": -1.65, "r²SCAN": -1.673, "PBEsol": -1.499, "LDA": -1.881, "one-shot HSE06": -1.414}], "agreement": {"margin": 0.02, "all methods": {"on_each_member's_sign": {"agree": 2, "disagree": 0}, "on_each_pair's_order": {"agree": 1, "disagree": 0}}, "r²SCAN against r²SCAN+rVV10": {"on_each_member's_sign": {"agree": 2, "disagree": 0}, "on_each_pair's_order": {"agree": 1, "disagree": 0}, "mean_difference": -0.0615, "mean_absolute_difference_as_percent_of_the_mean_size": 5.9, "mean_absolute_difference_in_changes_between_members_as_percent_of_their_mean_size": 6.3}, "PBEsol against r²SCAN+rVV10": {"on_each_member's_sign": {"agree": 2, "disagree": 0}, "on_each_pair's_order": {"agree": 1, "disagree": 0}, "mean_difference": 0.089, "mean_absolute_difference_as_percent_of_the_mean_size": 8.5, "mean_absolute_difference_in_changes_between_members_as_percent_of_their_mean_size": 10.2}, "LDA against r²SCAN+rVV10": {"on_each_member's_sign": {"agree": 2, "disagree": 0}, "on_each_pair's_order": {"agree": 1, "disagree": 0}, "mean_difference": -0.188, "mean_absolute_difference_as_percent_of_the_mean_size": 18.0, "mean_absolute_difference_in_changes_between_members_as_percent_of_their_mean_size": 7.2}, "one-shot HSE06 against r²SCAN+rVV10": {"on_each_member's_sign": {"agree": 2, "disagree": 0}, "on_each_pair's_order": {"agree": 1, "disagree": 0}, "mean_difference": 0.137, "mean_absolute_difference_as_percent_of_the_mean_size": 13.1, "mean_absolute_difference_in_changes_between_members_as_percent_of_their_mean_size": 16.3}}}, {"quantity": "the film's energy over the compound's usual crystal, against free H2O at 0 K, in meV per cation", "methods_and_checks": ["Single points, in VASP unless another code is named, on r²SCAN+rVV10 structures that the learned potential PET-MAD searched, at 0 K with static nuclei. One-shot HSE06 is HSE06's energy and levels on r²SCAN+rVV10's orbitals, without self-consistency. r²SCAN+rVV10's adsorption energies of water, with no vibrations, against 10 heats measured on oxides' powders: 39% off on average (our mark is 25%), and 10 are too large in size; the changes between them are 59% off (mark 50%), and 26 of 33 go the right way. This missed our marks. r²SCAN+rVV10's adsorption energies of water and ammonia, with no vibrations, against 6 from thermal desorption off single faces of TiO2 and MgO: 24% off on average (our mark is 25%), and 5 are too large in size; the changes between them are 40% off (mark 50%), and 6 of 6 go the right way. This met our marks. r²SCAN+rVV10's surface energies with water, against 7 measured on powders: 62% off on average (our mark is 25%), and 0 are too large in size; the changes between them are 92% off (mark 50%), and 13 of 17 go the right way. This missed our marks. A search with twice the effort, from another seed, found a lower form, by over 0.02 J/m², in 3 of 34 films with an ending or moved ions that keep their phase. The largest gain was 0.09 J/m², or 8% of their mean surface energy. The records give the forms so found, but a film with no such start may have missed as much."], "members": [{"member": "n = 3", "r²SCAN+rVV10": -25.5, "r²SCAN": -41.9, "PBEsol": -23.8, "LDA": -51.9, "one-shot HSE06": -15.4}, {"member": "n = 5", "r²SCAN+rVV10": -229.5, "r²SCAN": -233.0, "PBEsol": -207.1, "LDA": -270.6, "one-shot HSE06": -186.1}], "agreement": {"margin": 3.0, "all methods": {"on_each_member's_sign": {"agree": 2, "disagree": 0}, "on_each_pair's_order": {"agree": 1, "disagree": 0}}, "r²SCAN against r²SCAN+rVV10": {"on_each_member's_sign": {"agree": 2, "disagree": 0}, "on_each_pair's_order": {"agree": 1, "disagree": 0}, "mean_difference": -9.95, "mean_absolute_difference_as_percent_of_the_mean_size": 7.8, "mean_absolute_difference_in_changes_between_members_as_percent_of_their_mean_size": 6.3}, "PBEsol against r²SCAN+rVV10": {"on_each_member's_sign": {"agree": 2, "disagree": 0}, "on_each_pair's_order": {"agree": 1, "disagree": 0}, "mean_difference": 12.1, "mean_absolute_difference_as_percent_of_the_mean_size": 9.5, "mean_absolute_difference_in_changes_between_members_as_percent_of_their_mean_size": 10.1}, "LDA against r²SCAN+rVV10": {"on_each_member's_sign": {"agree": 2, "disagree": 0}, "on_each_pair's_order": {"agree": 1, "disagree": 0}, "mean_difference": -33.8, "mean_absolute_difference_as_percent_of_the_mean_size": 26.5, "mean_absolute_difference_in_changes_between_members_as_percent_of_their_mean_size": 7.2}, "one-shot HSE06 against r²SCAN+rVV10": {"on_each_member's_sign": {"agree": 2, "disagree": 0}, "on_each_pair's_order": {"agree": 1, "disagree": 0}, "mean_difference": 26.8, "mean_absolute_difference_as_percent_of_the_mean_size": 21.0, "mean_absolute_difference_in_changes_between_members_as_percent_of_their_mean_size": 16.3}}}, {"quantity": "the film's gap, in eV", "methods_and_checks": ["Single points, in VASP unless another code is named, on r²SCAN+rVV10 structures that the learned potential PET-MAD searched, at 0 K with static nuclei. One-shot HSE06 is HSE06's energy and levels on r²SCAN+rVV10's orbitals, without self-consistency. The crystals' ionisation energies in HSE06, one-shot or self-consistent, against 9 from photoemission on oxides and GaN: 7% off on average (our mark is 10%), and 3 are too large in size; the changes between them are 71% off (mark 50%), and 24 of 27 go the right way. This missed our marks. A search with twice the effort, from another seed, found a lower form, by over 0.02 J/m², in 3 of 34 films with an ending or moved ions that keep their phase. The largest gain was 0.09 J/m², or 8% of their mean surface energy. The records give the forms so found, but a film with no such start may have missed as much. With hydrogen on the faces, the levels depend on which of several nearly tied arrangements is lowest. In 33 of our first 94 watered films with several forms, those within 0.1 eV of each other differed by over 0.5 eV in the vacuum's step, and by up to 1.9 eV, or 30% of an ionisation energy. One-shot gaps are wider than self-consistent ones by 10% in TiO2, 32% in CeO2, and within 5% of them in our other compounds that had both."], "members": [{"member": "n = 3", "r²SCAN+rVV10": 2.99, "one-shot HSE06": 3.68}, {"member": "n = 5", "r²SCAN+rVV10": 3.54, "one-shot HSE06": 4.26}], "agreement": {"margin": 0.05, "one-shot HSE06 against r²SCAN+rVV10": {"on_each_member's_sign": {"agree": 2, "disagree": 0}, "on_each_pair's_order": {"agree": 1, "disagree": 0}, "mean_difference": 0.705, "mean_absolute_difference_as_percent_of_the_mean_size": 21.6, "mean_absolute_difference_in_changes_between_members_as_percent_of_their_mean_size": 5.5}}}, {"quantity": "the crystal's ionisation energy through the film's faces, as their mean, in eV", "methods_and_checks": ["Single points, in VASP unless another code is named, on r²SCAN+rVV10 structures that the learned potential PET-MAD searched, at 0 K with static nuclei. One-shot HSE06 is HSE06's energy and levels on r²SCAN+rVV10's orbitals, without self-consistency. The crystals' ionisation energies in HSE06, one-shot or self-consistent, against 9 from photoemission on oxides and GaN: 7% off on average (our mark is 10%), and 3 are too large in size; the changes between them are 71% off (mark 50%), and 24 of 27 go the right way. This missed our marks. A search with twice the effort, from another seed, found a lower form, by over 0.02 J/m², in 3 of 34 films with an ending or moved ions that keep their phase. The largest gain was 0.09 J/m², or 8% of their mean surface energy. The records give the forms so found, but a film with no such start may have missed as much. With hydrogen on the faces, the levels depend on which of several nearly tied arrangements is lowest. In 33 of our first 94 watered films with several forms, those within 0.1 eV of each other differed by over 0.5 eV in the vacuum's step, and by up to 1.9 eV, or 30% of an ionisation energy. One-shot gaps are wider than self-consistent ones by 10% in TiO2, 32% in CeO2, and within 5% of them in our other compounds that had both."], "members": [{"member": "n = 3", "r²SCAN+rVV10": 6.5, "one-shot HSE06": 7.07}, {"member": "n = 5", "r²SCAN+rVV10": 6.62, "one-shot HSE06": 7.19}], "agreement": {"margin": 0.05, "one-shot HSE06 against r²SCAN+rVV10": {"on_each_member's_sign": {"agree": 2, "disagree": 0}, "on_each_pair's_order": {"agree": 1, "disagree": 0}, "mean_difference": 0.57, "mean_absolute_difference_as_percent_of_the_mean_size": 8.7, "mean_absolute_difference_in_changes_between_members_as_percent_of_their_mean_size": 0.0}}}, {"quantity": "the energy of the change from the bare film, against free H2O at 0 K, in eV for each (H2O taken up)", "methods_and_checks": ["Single points, in VASP unless another code is named, on r²SCAN+rVV10 structures that the learned potential PET-MAD searched, at 0 K with static nuclei. One-shot HSE06 is HSE06's energy and levels on r²SCAN+rVV10's orbitals, without self-consistency. r²SCAN+rVV10's adsorption energies of water, with no vibrations, against 10 heats measured on oxides' powders: 39% off on average (our mark is 25%), and 10 are too large in size; the changes between them are 59% off (mark 50%), and 26 of 33 go the right way. This missed our marks. r²SCAN+rVV10's adsorption energies of water and ammonia, with no vibrations, against 6 from thermal desorption off single faces of TiO2 and MgO: 24% off on average (our mark is 25%), and 5 are too large in size; the changes between them are 40% off (mark 50%), and 6 of 6 go the right way. This met our marks. r²SCAN+rVV10's surface energies with water, against 7 measured on powders: 62% off on average (our mark is 25%), and 0 are too large in size; the changes between them are 92% off (mark 50%), and 13 of 17 go the right way. This missed our marks. A search with twice the effort, from another seed, found a lower form, by over 0.02 J/m², in 3 of 34 films with an ending or moved ions that keep their phase. The largest gain was 0.09 J/m², or 8% of their mean surface energy. The records give the forms so found, but a film with no such start may have missed as much."], "members": [{"member": "n = 3", "r²SCAN+rVV10": -3.566, "r²SCAN": -3.453, "PBEsol": -3.211, "LDA": -3.553, "one-shot HSE06": -3.201}, {"member": "n = 5", "r²SCAN+rVV10": -2.956, "r²SCAN": -2.836, "PBEsol": -2.66, "LDA": -3.007, "one-shot HSE06": -2.603}], "agreement": {"margin": 0.03, "all methods": {"on_each_member's_sign": {"agree": 2, "disagree": 0}, "on_each_pair's_order": {"agree": 1, "disagree": 0}}, "r²SCAN against r²SCAN+rVV10": {"on_each_member's_sign": {"agree": 2, "disagree": 0}, "on_each_pair's_order": {"agree": 1, "disagree": 0}, "mean_difference": 0.117, "mean_absolute_difference_as_percent_of_the_mean_size": 3.6, "mean_absolute_difference_in_changes_between_members_as_percent_of_their_mean_size": 1.1}, "PBEsol against r²SCAN+rVV10": {"on_each_member's_sign": {"agree": 2, "disagree": 0}, "on_each_pair's_order": {"agree": 1, "disagree": 0}, "mean_difference": 0.325, "mean_absolute_difference_as_percent_of_the_mean_size": 10.0, "mean_absolute_difference_in_changes_between_members_as_percent_of_their_mean_size": 9.7}, "LDA against r²SCAN+rVV10": {"on_each_member's_sign": {"agree": 2, "disagree": 0}, "on_each_pair's_order": {"agree": 1, "disagree": 0}, "mean_difference": -0.019, "mean_absolute_difference_as_percent_of_the_mean_size": 1.0, "mean_absolute_difference_in_changes_between_members_as_percent_of_their_mean_size": 10.5}, "one-shot HSE06 against r²SCAN+rVV10": {"on_each_member's_sign": {"agree": 2, "disagree": 0}, "on_each_pair's_order": {"agree": 1, "disagree": 0}, "mean_difference": 0.359, "mean_absolute_difference_as_percent_of_the_mean_size": 11.0, "mean_absolute_difference_in_changes_between_members_as_percent_of_their_mean_size": 2.0}}}, {"quantity": "the mean surface stress, in N/m", "methods_and_checks": ["Single points, in VASP unless another code is named, on r²SCAN+rVV10 structures that the learned potential PET-MAD searched, at 0 K with static nuclei. One-shot HSE06 is HSE06's energy and levels on r²SCAN+rVV10's orbitals, without self-consistency. It hasn't been checked against measurements. A search with twice the effort, from another seed, found a lower form, by over 0.02 J/m², in 3 of 34 films with an ending or moved ions that keep their phase. The largest gain was 0.09 J/m², or 8% of their mean surface energy. The records give the forms so found, but a film with no such start may have missed as much."], "members": [{"member": "n = 3", "r²SCAN+rVV10": 1.55}, {"member": "n = 5", "r²SCAN+rVV10": 0.5}]}]}